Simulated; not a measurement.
{"formula": "YAl2", "space_group": "P6_3/mmc", "property": "relaxed structure and formation energy", "method": {"name": "r²SCAN", "program": "dft", "known_error": "On alloys and other crystals with few anions or none in our tests, it missed measured formation enthalpies by 0.05 eV per atom and volumes by 1.5% on average. Its competing phases and elements may have used any of our builds. Put on one zero, their energies agreed within 0.13 meV per atom in nine of ten, but about one magnetic run in fifty ended in another state."}, "notes": ["A learned potential took the relaxation's first steps, and DFT finished it. No distortion of lower symmetry was looked for, except any that an order of spins or orbitals brings, so the crystal may be unstable against one.", "The hull is built from a list of measured and predicted phases of these elements, in the same method. Most of those were relaxed by a learned potential and then loosely by DFT, which in a few left the potential's cell as it was.", "In our tests the cohesive energies of 22 transition metals missed by 0.4 eV per atom on average, and a compound carries its elements' errors in proportion.", "The states at the Fermi level are averaged over about 0.1 eV.", "A label such as Y1 counts that element's sites, in the structure's order.", "The formation energy is relative to hcp Y (ferromagnetic in r²SCAN, unlike the real metal; the moments lower that metal by about 40 meV per Y atom) and fcc Al."], "values": {"formation_energy_eV_per_atom": -0.573, "energy_above_hull_meV_per_atom": 8, "cohesive_energy_eV_per_atom": 4.34, "band_gap_eV": 0.0, "states_at_fermi_level_per_eV_per_atom": 0.49, "unenhanced_sommerfeld_coefficient_mJ_per_K2_per_mol_of_atoms": 1.15, "density_g_per_cm3": 3.92, "volume_Å3_per_atom": 20.19, "magnetic_order": "none", "dimensions_of_bonding": 3, "is_polar": false, "nearest_neighbours_Å": {"Al–Al": 2.7, "Y–Al": 3.23}, "neighbours": {"Y1": "12 Al (6 at 3.23 and 6 at 3.27 Å) and 4 Y (1 at 3.31 and 3 at 3.41 Å)", "Y2": "12 Al (3 at 3.24, 3 at 3.25 and 6 at 3.27 Å) and 4 Y (3 at 3.41 and 1 at 3.44 Å)", "Al1": "6 Al (3 at 2.77 and 3 at 2.80 Å) and 6 Y (3 at 3.25 and 3 at 3.27 Å) [icosahedron]", "Al2": "6 Al (4 at 2.78 and 2 at 2.80 Å) and 6 Y (4 at 3.23 and 2 at 3.24 Å) [icosahedron]", "Al3": "6 Al (2 at 2.70, 2 at 2.77 and 2 at 2.86 Å) and 6 Y at 3.27 Å [icosahedron]"}, "lowest_mixture_of_other_formulas": [{"formula": "Y3Al5", "space_group": "Cmcm", "share_of_atoms": 0.667, "formation_energy_eV_per_atom": -0.499, "structure_is_by_analogy": true}, {"formula": "YAl3", "space_group": "P6_3/mmc", "share_of_atoms": 0.333, "formation_energy_eV_per_atom": -0.468, "structure_is_from": "the Materials Project"}], "energy_above_that_mixture_meV_per_atom": -85}, "measured": ["Measured on YAl2 (Fd-3m): Sommerfeld coefficient 1.82 mJ/(K²·mol of atoms).", "Measured on YAl2 (Fd-3m): band gap 0 eV (a metal, no gap).", "Measured on Al2Y (Fd-3m): band gap 0 eV (a metal, no gap).", "Measured on YAl2 (Fd-3m): density 3.933 g/cm³ (X-ray density).", "Measured on YAl2 (Fd-3m): formation enthalpy -160.4 kJ/mol (Calvet calorimetry).", "Measured on YAl2 (Fd-3m): formation enthalpy -160 kJ/mol (give or take 0.026, at 298 K, by high-temperature Calvet calorimetry).", "Measured on YAl2 (Fd-3m): formation enthalpy -151 kJ/mol, or -0.523 eV/atom (298 K)."], "structure": {"cell": {"a": 5.556, "c": 18.123}, "sites": [["Y", "4e", 0, 0, 0.0912], ["Y", "4f", "1/3", "2/3", 0.155], ["Al", "4f", "1/3", "2/3", 0.6269], ["Al", "6g", 0.5, 0, 0], ["Al", "6h", 0.838, 0.676, 0.25]], "relaxed_in": "r²SCAN", "before_relaxation": {"source": "a calculated one from the Alexandria database", "space_group": "P6_3/mmc", "cell": {"a": 5.575, "c": 18.172}, "sites": [["Y", "4e", 0, 0, 0.091], ["Y", "4f", "1/3", "2/3", 0.1546], ["Al", "4f", "1/3", "2/3", 0.6269], ["Al", "6g", 0.5, 0, 0], ["Al", "6h", 0.8384, 0.6768, 0.25]]}}, "notes_on_the_results": {"notes": ["The crystal lies 8 meV per atom above another structure of this formula, one from the Materials Project in space group Fd-3m. That structure has a formation energy of −0.581 eV per atom and 20.1 Å³ per atom, and is listed with 6 atoms in its primitive cell. On its own mesh of k-points, that structure's gap is zero in r²SCAN. The Materials Project or the COD lists a sample in that space group.", "No lower state came from starting with parallel or opposed spins."]}, "run_times": {"relaxation_and_ground_state": ["The learned potential PET-MAD, first guess at the structure, which DFT may not use (24 atoms): 11 s on 4 vCPUs (AMD EPYC).", "r²SCAN single point, 3 runs (24 atoms): from 18 s (96 k-points, light settings) to 33 s (32 k-points, spin-polarised) on 4 vCPUs (Intel Xeon), summing to 70 s.", "r²SCAN single point, 10 runs: from 6 s (24 atoms, 243 k-points) to 40 s (48 atoms, 48 k-points, spin-polarised, light settings) on 16 vCPUs, summing to 2.3 min.", "r²SCAN relaxation (24 atoms, 98 k-points, 5 steps): 15 s on 16 vCPUs (Intel Xeon).", "r²SCAN single point with band energies (24 atoms, 147 k-points, bands at 57 k-points): 21 s on 16 vCPUs (Intel Xeon).", "Together these used 52 vCPU-minutes."]}}